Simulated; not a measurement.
{"formula": "Sc2CoAgC", "space_group": "P4/mmm", "property": "Bader charges", "method": {"name": "r²SCAN, with Bader's analysis of the density", "program": "our DFT code", "known_error": "In our tests on over 100 crystals, our DFT code's and VASP's mean charges of an element differed by 0.01 e in the median, and by about 0.3 e at most, in perchlorates, where our DFT code's match a calculation with all the electrons."}, "notes": ["A Bader charge is not an oxidation state: in a salt it's usually smaller, and in an alloy it also counts how the atoms share the space.", "Our own script averages the atoms' charges, and gives any maximum of the density on a bond between two like atoms of a non-metal or metalloid to those atoms.", "Electrons between the atoms, as in an electride, count as an atom's unless the density has a maximum there.", "The remaining notes are on the crystal's structure and ground state.", "r²SCAN puts the magnetic metals Cr, Fe and Co too low in energy beside many of their compounds, so one that has been made can seem unstable, most of all where that element is among its competing phases.", "r²SCAN can give a metal moments that are too large, or that the real one lacks, and can choose the wrong order."], "values": {"mean_charges_e": {"Sc": 1.64, "Co": -0.18, "Ag": -1.36, "C": -1.75}, "mean_basin_volumes_Å3": {"Sc": 10.8, "Co": 15.8, "Ag": 26.4, "C": 13.1}}, "structure": {"cell": {"a": 4.618, "c": 3.61}, "sites": [["Sc", "2e", 0, 0.5, 0.5], ["Co", "1a", 0, 0, 0], ["Ag", "1c", 0.5, 0.5, 0], ["C", "1b", 0, 0, 0.5]], "relaxed_in": "r²SCAN", "starting_structure": "a calculated one from the Open Quantum Materials Database"}, "ground_state": {"method": "r²SCAN", "program": "our DFT code", "energy_above_hull_meV_per_atom": 16, "magnetic_order": "antiferromagnetic"}, "run_times": {"this_property": ["Our DFT code, r²SCAN single point with Bader charges (10 atoms, 576 k-points, spin-polarised): 93 s on 4 vCPUs (AMD EPYC)."]}}